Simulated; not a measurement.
{"formula": "La3NiFeS7", "space_group": "P6_3", "property": "altermagnetism and spin splitting", "method": {"name": "r²SCAN", "program": "dft", "known_error": "Its classing of a given order agreed with a second analysis for all 137 antiferromagnets in our tests, and r²SCAN overstated the largest splitting by 40% in the one metal that we set against photoemission (Yang et al., arXiv:2405.12575)."}, "notes": ["The remaining notes are on the crystal's structure and ground state.", "r²SCAN can choose the wrong magnetic order, or give one to a crystal that really has none."], "caution": "The crystal's structure or ground state is in some doubt; see the notes after the results.", "structure": {"cell": {"a": 10.166, "c": 6.031}, "sites": [["La", "6c", 0.145, 0.3739, 0], ["Ni", "2a", 0, 0, 0.2918], ["Fe", "2b", "1/3", "2/3", 0.4176], ["S", "2b", "1/3", "2/3", 0.787], ["S", "6c", 0.0877, 0.2238, 0.5509], ["S", "6c", 0.0979, 0.5778, 0.2798]], "relaxed_in": "r²SCAN", "starting_structure": "a calculated one from the Alexandria database"}, "values": {"is_altermagnet": true, "largest_spin_moment_within_a_sphere_μB": 3.52, "wave_type": "g", "mean_splitting_in_the_top_1_eV_of_filled_states_eV": 0.023, "mean_splitting_in_the_bottom_1_eV_of_empty_states_eV": 0.008, "largest_splitting_in_those_filled_states_eV": 0.154, "is_clearly_below_other_sorts_of_order": true, "best_other_order_less_best_altermagnet_meV_per_magnetic_atom": 8.1}, "ground_state": {"method": "r²SCAN", "program": "dft", "energy_above_hull_meV_per_atom": 0, "magnetic_order": "antiferromagnetic"}, "notes_on_the_results": {"notes": ["In the calculated order, spins are opposed in all of the Ni–Ni pairs at 3.02 Å. The real crystal's pattern can be another.", "It is an altermagnet, of g-wave type. No translation or inversion takes one spin's atoms to the other's, but a sixfold screw rotation does. So the two spins' bands are split, with a sign that changes across four surfaces through Γ. Of the orders that were searched, the best that isn't an altermagnet lies 12 meV per Ni or Fe atom higher. That compares the best order of each sort on the structure and k-points of the search's rougher runs, and so leaves out what each gains by relaxing. An order that alternates from cell to cell is no altermagnet. For each of the 3 distinct ways to double the cell, the one that is most like this order was also run, with no atom moved from this order's own relaxed structure. The lowest of those, which alternates across the (100) planes, lies 8.1 meV per Ni or Fe atom higher. The energy that is given for the best other order counts the lowest of the doubled cells too.", "The splittings leave out spin–orbit coupling, and are between each band and the same band of the other spin at its k-point. A mean splitting is over a mesh of 251 k-points that is skewed to keep off the planes where symmetry allows no splitting. The largest splitting found in the top 1 eV of the filled states is 0.15 eV, between −0.28 and −0.12 eV from the valence top, at a point near k = (0.3, 0.32, 0.28). Bands are paired in order of energy, which understates a splitting where they cross. Here k is in the reciprocal axes of the conventional cell.", "The remaining notes are on the crystal's structure and ground state.", "Without a U, the gap in r²SCAN of a compound with moments on an open d shell can be several times too narrow."]}, "run_times": {"this_property": ["r²SCAN single point with band energies (24 atoms, 96 k-points, bands at 125 k-points, spin-polarised): 3.1 min on 16 vCPUs (Intel Xeon).", "r²SCAN single point, 3 runs (48 atoms, 48 k-points, spin-polarised): 32 to 90 s each on 16 vCPUs (AMD EPYC), summing to 3.3 min.", "Together these used 1.7 vCPU-hours."]}}